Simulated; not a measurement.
{"formula": "KCu2(SO4)2(OH)2", "space_group": "C2/m", "property": "phonon spectrum", "method": {"name": "harmonic phonons by finite displacements in r²SCAN", "program": "The DFT code for the forces and phonopy 4.13 for the interpolation, with our own scripts for the force constants and sums", "known_error": "In our tests of r²SCAN on magnetic insulators, mostly with a U, the highest optical frequency at Γ, without any longitudinal shift, was typically 1% from the measured one and at worst 35% (17 crystals), and the entropy, which lacks the spins' part, up to 22% too low (4)."}, "notes": ["The force constants are from frozen waves at 8 distinct wavevectors, on a superlattice that is at least 10 Å across.", "Its magnetic state has less symmetry than its space group, as has any distortion that comes with it, which can split modes, and where it makes two kinds of one named point, the softer is listed.", "The LO–TO splitting is from Born charges and ε∞ found by perturbation theory with PBEsol+U, on the crystal as relaxed in PBEsol+U, with a U of 7 eV on Cu, so the longitudinal modes and the highest frequency are less sure than the rest.", "The optical frequencies at Γ are without the shift of the longitudinal modes.", "The sums over the modes are given whether or not the crystal survives to each temperature, and leave out anharmonicity, thermal expansion and the spins' part.", "An instability between the calculated wavevectors could be missed, as could a weak one to a uniform strain.", "The Debye temperature is that of a Debye spectrum with the same mean frequency, and can lie far from the usual one, which rests on the sound waves.", "Wavevectors q are in the reciprocal axes of the conventional cell.", "The remaining notes are on the crystal's structure and ground state.", "r²SCAN can choose the wrong magnetic order, or give one to a crystal that really has none."], "caution": "Some of these results are doubtful; see the notes after them.", "structure": {"cell": {"a": 9.189, "b": 6.198, "c": 7.855, "beta": 119.87}, "sites": [["K", "2a", 0, 0, 0], ["Cu", "4f", 0.25, 0.25, 0.5], ["H", "4i", 0.2057, 0, 0.6951], ["S", "4i", 0.425, 0, 0.2125], ["O", "4i", 0.1683, 0, 0.5552], ["O", "4i", 0.3182, 0, 0.0008], ["O", "4i", 0.3271, 0, 0.3138], ["O", "8j", 0.0343, 0.3013, 0.2696]], "relaxed_in": "r²SCAN", "starting_structure": "a calculated one from the Materials Project"}, "values": {"has_imaginary_modes": false, "highest_frequency_cm-1": 3636, "optical_frequencies_at_gamma_cm-1": [70, 110, 116, 117, 119, 123, 133, 153, 160, 162, 170, 193, 219, 221, 236, 244, 270, 282, 295, 348, 393, 437, 454, 481, 490, 504, 516, 571, 573, 606, 608, 613, 629, 653, 672, 714, 905, 914, 995, 1002, 1041, 1070, 1089, 1102, 1197, 1217, 3612, 3619], "highest_longitudinal_frequency_at_gamma_cm-1": 3636, "frequencies_at_zone_boundary_cm-1": {"q = (1/2, 1/2, 0)": [49, 57, 74, 82, 91, 105, 113, 134, 142, 146, 151, 158, 165, 178, 189, 196, 200, 256, 259, 268, 276, 302, 335, 431, 439, 451, 452, 490, 492, 544, 571, 576, 599, 610, 625, 632, 653, 694, 697, 907, 917, 996, 1005, 1052, 1065, 1104, 1139, 1201, 1211, 3612, 3616], "q = (1, 0, 1/2)": [50, 59, 83, 93, 115, 120, 124, 128, 130, 142, 144, 147, 152, 190, 217, 218, 224, 234, 250, 264, 284, 304, 344, 380, 445, 445, 482, 499, 513, 516, 574, 578, 599, 614, 623, 626, 654, 694, 710, 914, 917, 993, 993, 1053, 1073, 1110, 1159, 1208, 1209, 3613, 3618], "q = (1/2, 1/2, 1/2)": [52, 60, 71, 86, 99, 115, 116, 121, 132, 140, 151, 162, 174, 175, 184, 192, 201, 253, 263, 267, 274, 307, 336, 430, 442, 449, 452, 489, 492, 543, 571, 576, 604, 606, 625, 635, 651, 692, 696, 913, 917, 994, 1008, 1051, 1065, 1122, 1123, 1201, 1213, 3613, 3620], "q = (0, 0, 1/2)": [59, 61, 68, 70, 85, 106, 116, 117, 127, 138, 153, 156, 160, 171, 189, 222, 233, 236, 238, 273, 286, 298, 353, 393, 439, 452, 482, 489, 505, 516, 565, 577, 607, 611, 618, 627, 654, 674, 714, 915, 915, 996, 1002, 1041, 1070, 1090, 1101, 1208, 1244, 3616, 3629], "q = (1, 0, 0)": [59, 74, 83, 93, 98, 112, 119, 122, 130, 140, 141, 156, 172, 178, 211, 221, 228, 236, 250, 274, 281, 298, 340, 379, 444, 447, 482, 500, 512, 516, 565, 583, 602, 610, 623, 630, 650, 690, 713, 910, 920, 993, 993, 1055, 1073, 1113, 1155, 1200, 1209, 3612, 3625]}, "dispersion_cm-1": {"(ζ, 0, 0)": {"ζ = 0": [0, 0, 0, 70, 110, 116, 117, 119, 126, 133, 153, 160, 162, 172, 199, 221, 222, 238, 244, 270, 293, 308, 348, 393, 437, 454, 481, 493, 504, 517, 573, 576, 607, 608, 614, 629, 654, 672, 717, 914, 915, 995, 1002, 1041, 1071, 1089, 1144, 1200, 1217, 3613, 3619], "ζ = 1/2*": [25, 53, 73, 82, 101, 108, 122, 124, 134, 138, 146, 153, 162, 177, 204, 222, 225, 233, 250, 265, 290, 304, 349, 387, 438, 452, 481, 498, 506, 519, 569, 577, 602, 612, 620, 625, 654, 681, 716, 910, 919, 994, 996, 1047, 1073, 1098, 1150, 1199, 1217, 3612, 3622], "ζ = 1": [59, 74, 83, 93, 98, 112, 119, 122, 130, 140, 141, 156, 172, 178, 211, 221, 228, 236, 250, 274, 281, 298, 340, 379, 444, 447, 482, 500, 512, 516, 565, 583, 602, 610, 623, 630, 650, 690, 713, 910, 920, 993, 993, 1055, 1073, 1113, 1155, 1200, 1209, 3612, 3625]}, "(0, ζ, 0)": {"ζ = 0": [0, 0, 0, 72, 110, 116, 119, 120, 124, 134, 153, 161, 162, 170, 194, 221, 231, 241, 244, 270, 283, 297, 350, 393, 437, 454, 481, 492, 507, 517, 571, 573, 608, 608, 618, 629, 666, 672, 714, 914, 930, 1002, 1022, 1041, 1077, 1089, 1112, 1198, 1217, 3612, 3619], "ζ = 1/2*": [49, 64, 69, 99, 100, 109, 112, 122, 130, 140, 151, 160, 168, 177, 182, 190, 204, 255, 263, 265, 278, 298, 345, 422, 443, 449, 464, 485, 499, 544, 564, 579, 604, 605, 625, 631, 654, 696, 701, 915, 922, 1001, 1011, 1053, 1064, 1106, 1120, 1198, 1210, 3612, 3619], "ζ = 1": [59, 74, 83, 93, 98, 112, 119, 122, 130, 140, 141, 156, 172, 178, 211, 221, 228, 236, 250, 274, 281, 298, 340, 379, 444, 447, 482, 500, 512, 516, 565, 583, 602, 610, 623, 630, 650, 690, 713, 910, 920, 993, 993, 1055, 1073, 1113, 1155, 1200, 1209, 3612, 3625]}, "(0, 0, ζ)": {"ζ = 0": [0, 0, 0, 70, 111, 116, 117, 119, 125, 136, 153, 160, 162, 178, 193, 220, 221, 236, 244, 270, 291, 302, 349, 393, 437, 454, 481, 490, 504, 517, 571, 573, 608, 610, 614, 629, 654, 672, 714, 909, 914, 995, 1002, 1041, 1070, 1089, 1102, 1217, 1228, 3619, 3632], "ζ = 1/4*": [34, 39, 46, 84, 93, 104, 116, 124, 127, 140, 151, 158, 161, 173, 192, 221, 227, 237, 240, 270, 291, 299, 352, 393, 437, 453, 481, 490, 504, 516, 567, 576, 607, 610, 616, 628, 654, 673, 714, 911, 915, 995, 1002, 1041, 1070, 1089, 1102, 1211, 1237, 3617, 3631], "ζ = 1/2": [59, 61, 68, 70, 85, 106, 116, 117, 127, 138, 153, 156, 160, 171, 189, 222, 233, 236, 238, 273, 286, 298, 353, 393, 439, 452, 482, 489, 505, 516, 565, 577, 607, 611, 618, 627, 654, 674, 714, 915, 915, 996, 1002, 1041, 1070, 1090, 1101, 1208, 1244, 3616, 3629]}}, "density_of_states": {"bin_width_cm-1": 200, "percent_of_modes": [30, 16, 17, 14, 6, 10, 3, 0, 0, 0, 0, 0, 0, 0, 0, 0, 0, 0, 4]}, "mean_frequency_cm-1": 603, "mean_frequency_by_element_cm-1": {"K": 134, "Cu": 227, "H": 1683, "S": 659, "O": 497}, "debye_temperature_of_the_mean_frequency_K": 1156, "widest_gap_cm-1": 2366, "branch_groups": [{"branches": 22, "range_cm-1": [0, 309], "kinetic_energy_percent": {"O": 54, "Cu": 21, "K": 14}}, {"branches": 1, "range_cm-1": [335, 353], "kinetic_energy_percent": {"O": 45, "Cu": 43}}, {"branches": 7, "range_cm-1": [379, 544], "kinetic_energy_percent": {"O": 90}}, {"branches": 2, "range_cm-1": [562, 583], "kinetic_energy_percent": {"O": 73, "S": 24}}, {"branches": 4, "range_cm-1": [599, 636], "kinetic_energy_percent": {"O": 74, "S": 15}}, {"branches": 3, "range_cm-1": [648, 718], "kinetic_energy_percent": {"H": 50, "O": 38}}, {"branches": 2, "range_cm-1": [905, 940], "kinetic_energy_percent": {"O": 76, "S": 23}}, {"branches": 2, "range_cm-1": [993, 1024], "kinetic_energy_percent": {"O": 78, "S": 18}}, {"branches": 1, "range_cm-1": [1041, 1055], "kinetic_energy_percent": {"H": 83, "O": 13}}, {"branches": 1, "range_cm-1": [1063, 1077], "kinetic_energy_percent": {"H": 82, "O": 13}}, {"branches": 2, "range_cm-1": [1089, 1165], "kinetic_energy_percent": {"O": 55, "S": 40}}, {"branches": 2, "range_cm-1": [1196, 1244], "kinetic_energy_percent": {"O": 57, "S": 43}}, {"branches": 2, "range_cm-1": [3610, 3636], "kinetic_energy_percent": {"H": 94}}], "zero_point_energy_meV_per_atom": 112.1, "vibrational_free_energy_meV_per_atom": {"50 K": 112, "100 K": 110, "200 K": 101, "298 K": 86, "600 K": 9, "1000 K": -142}, "vibrational_entropy_J_per_K_mol_atoms": {"50 K": 1.7, "100 K": 5.3, "200 K": 12.0, "298 K": 17.6, "600 K": 30.5, "1000 K": 41.7}, "isochoric_heat_capacity_J_per_K_mol_atoms": {"50 K": 3.3, "100 K": 7.2, "200 K": 12.4, "298 K": 15.7, "600 K": 20.7, "1000 K": 22.8}, "isochoric_specific_heat_at_298_K_J_per_g_K": 0.682, "mean_on_site_force_constant_N_per_m": {"K": 47, "Cu": 302, "H": 273, "S": 1149, "O": 368}, "rms_displacement_along_one_axis_at_298_K_Å": null, "rms_displacement_along_one_axis_at_0_K_Å": null, "rms_displacement_by_axis_at_298_K_Å": null}, "ground_state": {"method": "r²SCAN", "program": "dft", "energy_above_hull_meV_per_atom": 33, "magnetic_order": "antiferromagnetic"}, "notes_on_the_results": {"notes": ["No mode is imaginary at the wavevectors that were calculated. Between them the interpolation dips to 6i cm⁻¹ in a few modes, which is probably its own error.", "The zone's boundary is listed only where a wave doubles the cell. The softest mode there has 54% of its kinetic energy on O, 32% on Cu and 12% on S. H moves furthest.", "The displacements are unsettled and may be far off, and the sums at 50 to 200 K are less sure than the rest, since they rest on the longest waves, which the interpolation makes too soft.", "The forces are those of its calculated antiferromagnetic order at 0 K.", "The dispersion's lines are in the reciprocal axes of the conventional cell, and run from Γ up to the wave that doubles the primitive cell. A point with * is interpolated, which is least sure for the lowest branches, and can make a real mode imaginary. At ζ = 0 the longitudinal modes have their shift for that direction. The moments make some equivalent directions unlike. Each line is only one of those, and its indices don't say which. Here the interpolation may well make the lowest modes too soft.", "The remaining notes are on the crystal's structure and ground state.", "In its magnetic order, a distortion strains the crystal by up to 2.1% and shifts atoms by up to 0.08 Å, which is averaged out in the structure that is given.", "Without a U, the gap in r²SCAN of a compound with moments on an open d shell can be several times too narrow."]}, "run_times": {"this_property": ["r²SCAN single point, 253 runs (spin-polarised): from 80 s (34 atoms, 192 k-points) to 6.3 min (68 atoms, 96 k-points) on 16 vCPUs, summing to 12 h.", "PBEsol+U single point, 3 runs (34 atoms, spin-polarised): from 18 s (30 k-points) to 78 s (144 k-points) on 16 vCPUs (AMD EPYC), summing to 1.9 min.", "PBEsol+U search for the lowest filling of the orbitals (34 atoms, 8 k-points, spin-polarised, light settings): 2.8 min on 4 vCPUs (AMD EPYC).", "PBEsol+U relaxation, 2 runs (34 atoms, spin-polarised): 66 s (105 k-points, 2 steps) and 2.6 min (60 k-points, 15 steps) on 16 vCPUs (AMD EPYC).", "PBEsol+U single point with band energies, 2 runs (34 atoms, 105 k-points, spin-polarised): 85 s (bands at 46 k-points) and 2.7 min (bands at 218 k-points) on 16 vCPUs (AMD EPYC).", "PBEsol+U DFPT permittivity and Born charges with their ground state (34 atoms, 72 k-points, further k-points of its own for the field's response, spin-polarised): 5.1 min on 16 vCPUs (AMD EPYC).", "phonopy, phonon spectrum and thermal properties from given force constants (17 atoms): 8 s on 4 vCPUs (AMD EPYC).", "phonopy, phonon density of states from given force constants (17 atoms): 4 s on 4 vCPUs (AMD EPYC).", "phonopy, phonon dispersion from given force constants (17 atoms): 2 s on 4 vCPUs (AMD EPYC).", "Together these used 194 vCPU-hours."]}}